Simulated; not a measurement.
{"material": "amorphous HfAl₂O₅", "defect": "Ti in place of Hf", "method": "These results are calculated by density functional theory, in the hybrid HSE06 unless a key names another functional. The film is modelled by 6 periodic cells, with no surface, which were chosen from 8 for a low energy and a wide gap. First the learned potential PET-MAD-S 1.6 quenched them from the melt at about 70 K/ps, with springs to keep hot anions from pairing. r²SCAN then aged each by keeping whichever of over 100 local disturbances lowered it, and r²SCAN+rVV10 relaxed it to zero stress. Plain r²SCAN then relaxed its atoms once more. Each site is a random Hf atom of a cell. The film only relaxes about the defect, and isn't melted or annealed with it, so an impurity that was there during growth may be bonded otherwise. Our plane-wave PAW DFT code relaxed each charge at fixed volume and spin, first in r²SCAN (500 eV) from distorted starts and from the neighbouring charges' structures, and then in HSE06 (450 eV) from the best of those, at the k-point (¼, ¼, ¼), with Γ too for the band edges. Spin–orbit coupling and zero-point motion are left out. Charged cells have Kumagai and Oba's correction, and vertical levels that of Gake et al., both in our own code, with the film's dielectric constants from perturbation theory in r²SCAN, at Γ in one to three of its cells.", "known_error": "In our tests, mostly on vacancies, H and main-group guests in oxides and nitrides, a site's thermodynamic level in HSE06 moved by 0.05 eV in VASP at the same structures (root mean square), by 0.2 in a cell four times as large, and by 0.2 with 60% more starts, which moved a mean of six sites by 0.1. Most hardly moved, and a few by 1 eV or more. Those starts moved HSE06's vertical levels by 0.4 eV, and formation energies in both HSE06 and r²SCAN by 0.2, apart from two sites in Si₃N₄. Where we compared them, HSE06's gaps of such cells lay from about 1.5 eV under measured ones (SiO₂ and AlN) to about 1 over (Nb₂O₅), so whether a level near an edge is in a real film's gap isn't settled.", "check_against_measurements": "In HSE06, eleven vertical levels in amorphous oxides were 0.9 eV from measured absorption, photoemission and detrapping energies (root mean square), which misses our bar of 0.6, though an absorption also has the attraction that these leave out. The error in a change was 1.2 eV, against 2.1 for predicting none. HSE06's thermodynamic levels in two silicate glasses failed against redox potentials in melts: under 80% of pairs were in order, and changes were worse than predicting none. A melt compensates each charge and these cells don't, and the errors follow the defect's charge, by about 1 eV for each unit.", "definitions": "A level is the Fermi level at which two relaxed charges are equal in energy, whatever barrier lies between them. A vertical level keeps the atoms of its first charge, and has no attraction between electron and hole. Each method's edges are its own highest filled and lowest empty levels of the same cell with nothing added. They can be tail states, and they and the film's own traps can lie on the miscoordinated atoms that a fast quench leaves. U is the level at which a charge gains an electron less that at which it loses one. It is given only at sites where every carrier is on or beside the defect, and the spin on the Ti changes in both steps with no bond between anions made or broken, so its mean needn't be the difference of the mean levels. A carrier counts as spread if under about half of it lies in a sphere of 15 atoms' volume. So small a cell can't hold a shallow, hydrogen-like state. A state with no unpaired electron is spin-restricted. Each method has its own state of each charge, which is the lowest that it found, except that one with a spread carrier has to be 0.7 eV lower to count, and one with a carrier trapped elsewhere 0.5 eV. Charges that weren't tried can be lower, as the film itself can trap further carriers. A bond is any contact within 0.45 Å of the covalent radii's sum that no third atom bridges at over 80°. Formation energies have the Fermi level at the method's own valence edge, and exchange atoms with ω-Ti and hcp Hf. They leave out what the glass itself gained, where undoing the defect shows a gain. If the Ti held all the change, its formal valence would be the charge plus 4. An atom's spin or share is that in its Voronoi cell.", "charges_tried": ["+1", "0", "−1", "−2"], "site": "5 of 6", "place_angstrom": [1.18, 5.87, 3.1], "bonds_of_the_Hf_that_was_there_in_r2scan": "O at 1.96, O at 2.03, O at 2.17, O at 2.20, O at 2.20, O at 2.24, O at 2.40 Å", "the_host_cells_atoms_by_number_of_bonds_in_r2scan": {"Al": {"4": 15, "5": 12, "6": 1}, "Hf": {"5": 1, "6": 10, "7": 3}, "O": {"2": 6, "3": 56, "4": 8}}, "structure_before_relaxing_made_from_the_r2scan_host": {"lattice_angstrom": [[10.618, 0.159, -0.004], [0.159, 11.308, 0.23], [-0.005, 0.229, 10.898]], "positions_angstrom": {"Al1": [0.99, 9.96, 5.15], "Al2": [2.52, 11.26, 3.13], "Al3": [4.6, 9.72, 4.42], "Al4": [9.24, 10.96, 9.61], "Al5": [4.25, 2.27, 3.97], "Al6": [3.45, 5.4, 7.94], "Al7": [0.37, 10.29, 1.71], "Al8": [7.95, 9.86, 1.03], "Al9": [1.33, 5.86, 6.26], "Al10": [2.02, 4.98, 10.68], "Al11": [8.77, 0.58, 6.3], "Al12": [4.76, 6.37, 10.6], "Al13": [8.96, 1.45, 0.62], "Al14": [5.3, 5.09, 2.77], "Al15": [1.32, 0.73, 10.4], "Al16": [6.18, 1.04, 2.01], "Al17": [0.28, 8.64, 10.12], "Al18": [4.34, 3.21, 1.13], "Al19": [1.11, 1.17, 5.49], "Al20": [1.08, 3.37, 8.15], "Al21": [9.32, 8.65, 3.55], "Al22": [3.36, 9.65, 9.55], "Al23": [10.14, 5.83, 8.77], "Al24": [3.46, 7.29, 4.1], "Al25": [6.49, 0.38, 4.96], "Al26": [2.28, 7.64, 0.85], "Al27": [2.99, 8.5, 6.92], "Al28": [2.62, 1.19, 8.22], "Hf29": [7.99, 7.47, 10.2], "Hf30": [9.93, 8.75, 7.07], "Hf31": [6.82, 5.94, 7.63], "Hf32": [9.13, 1.92, 3.62], "Hf33": [6.51, 9.34, 7.4], "Hf34": [1.32, 2.82, 2.35], "Hf35": [6.52, 7.05, 4.59], "Hf36": [5.72, 0.67, 9.84], "Hf37": [5.57, 2.73, 7.17], "Hf38": [8.48, 2.88, 8.6], "Hf39": [5.12, 9.12, 1.51], "Hf40": [9.1, 4.32, 5.71], "Hf41": [8.8, 5.41, 2.33], "O42": [9.84, 7.03, 2.91], "O43": [-0.4, 8.75, 5.03], "O44": [10.76, 5.18, 5.09], "O45": [4.16, 9.29, 8.01], "O46": [4.97, 4.94, 0.99], "O47": [6.89, 5.74, 3.03], "O48": [3.45, 5.52, 9.72], "O49": [10.42, 11.64, 10.9], "O50": [6.49, 10.65, 1.79], "O51": [8.18, 5.79, 0.59], "O52": [8.33, 10.14, 6.82], "O53": [2.52, 7.51, 2.63], "O54": [5.89, 7.5, 6.52], "O55": [1.64, 2.17, 9.41], "O56": [6.76, 1.24, 6.45], "O57": [10.59, 6.75, 7.27], "O58": [5.05, 4.78, 7.62], "O59": [10.23, 1.65, 1.87], "O60": [4.64, 5.96, 4.13], "O61": [2.31, 4.28, 3.22], "O62": [3.49, 8.68, 5.24], "O63": [6.07, 6.77, 9.51], "O64": [2.81, 6.82, 7.22], "O65": [4.97, 3.37, 2.82], "O66": [10.62, 11.42, 5.97], "O67": [7.7, 8.43, 4.06], "O68": [5.77, 10.23, 5.6], "O69": [8.99, 0.97, 8.14], "O70": [7.84, 5.96, 5.76], "O71": [7.95, 7.96, 8.06], "O72": [8.13, 0.37, 4.42], "O73": [9.1, 2.97, 10.39], "O74": [4.14, 7.57, 0.55], "O75": [10.39, 9.83, 8.73], "O76": [0.83, 8.78, 0.91], "O77": [2.26, -0.05, 4.84], "O78": [2.14, 8.4, 9.92], "O79": [8.38, 5.52, 8.87], "O80": [8.55, 3.84, 3.77], "O81": [9.14, 2.3, 5.74], "O82": [1.06, 10.2, 3.36], "O83": [5.16, 8.28, 3.45], "O84": [6.88, 8.38, 0.8], "O85": [0.81, 4.68, 9.48], "O86": [9.29, 9.92, 2.24], "O87": [1.63, 1.9, 6.98], "O88": [1.64, 6.0, 0.91], "O89": [4.33, 1.43, 8.38], "O90": [7.76, 1.75, 1.97], "O91": [5.18, 1.71, 0.68], "O92": [10.57, 4.48, 2.12], "O93": [4.48, 10.43, 10.74], "O94": [1.75, 0.12, 1.15], "O95": [4.0, 10.35, 2.89], "O96": [7.82, 0.41, 10.65], "O97": [10.08, 7.26, 9.83], "O98": [0.55, 2.11, 4.11], "O99": [2.31, 11.07, 9.36], "O100": [10.04, 3.94, 7.63], "O101": [2.12, 4.47, 7.22], "O102": [8.93, 9.39, 10.57], "O103": [7.35, 3.9, 7.08], "O104": [2.63, 3.32, 0.68], "O105": [5.53, 1.03, 3.66], "O106": [4.38, 2.61, 5.63], "O107": [2.01, 6.57, 4.81], "O108": [2.95, 1.66, 2.95], "O109": [6.58, 10.49, 9.0], "O110": [6.56, 2.34, 9.05], "O111": [1.36, 9.09, 6.71], "Ti112": [1.18, 5.87, 3.1]}}, "gap_in_hse06_ev": 5.74, "gap_in_r2scan_ev": 4.64, "levels": [{"charges": "+1/0", "above_valence_edge_in_hse06_ev": 0.69, "below_conduction_edge_in_hse06_ev": 5.05, "above_valence_edge_in_r2scan_ev": -0.08, "notes_on_hse06": ["Here the spin changes on the atoms beside the Ti, and hardly on the Ti itself."]}, {"charges": "0/−1", "above_valence_edge_in_hse06_ev": 3.92, "below_conduction_edge_in_hse06_ev": 1.82, "above_valence_edge_in_r2scan_ev": 3.26}, {"charges": "−1/−2", "above_valence_edge_in_hse06_ev": 5.44, "below_conduction_edge_in_hse06_ev": 0.3, "above_valence_edge_in_r2scan_ev": 4.53}], "vertical_levels": [{"from_charge": "+1", "to_charge": "0", "above_valence_edge_in_hse06_ev": 2.46, "below_conduction_edge_in_hse06_ev": 3.28}, {"from_charge": "0", "to_charge": "−1", "above_valence_edge_in_hse06_ev": 6.06, "below_conduction_edge_in_hse06_ev": -0.32, "notes_on_hse06": ["Here it lies within the conduction band."]}, {"from_charge": "−1", "to_charge": "0", "above_valence_edge_in_hse06_ev": 2.8, "below_conduction_edge_in_hse06_ev": 2.94}, {"from_charge": "−2", "to_charge": "−1", "above_valence_edge_in_hse06_ev": 4.0, "below_conduction_edge_in_hse06_ev": 1.74}], "u_by_charge_in_hse06_ev": {"−1": 1.52}, "states_in_hse06": [{"charge": "+1", "unpaired_electrons": 1, "carriers": "on or beside the defect", "lowest_of_the_charges_tried_at_fermi_levels": "below 0.69 eV", "formation_energy_in_r2scan_ev": 1.4, "correction_included_in_hse06_ev": -0.01, "bonds_of_the_added_Ti": "O at 1.82, O at 1.93, O at 1.94, O at 1.98, O at 2.01, O at 2.03 Å", "atoms_with_most_spin": [{"atom": "O61", "spin": 0.84, "from_the_added_atom_angstrom": 2.0, "bonds": "Ti at 2.01, Hf at 2.22 Å"}], "other_minima": [{"uncorrected_energy_over_this_in_hse06_ev": -0.12, "unpaired_electrons": 1, "carriers": "some trapped elsewhere in the film"}, {"uncorrected_energy_over_this_in_hse06_ev": 0.1, "unpaired_electrons": 1, "carriers": "some trapped elsewhere in the film"}], "unpaired_electrons_tried_in_either_method": [1], "starts": {"HSE06": 4, "r²SCAN": 13}, "largest_force_ev_per_angstrom": 0.01, "relaxed_positions_of_atoms_that_moved_over_0.15_angstrom": {"Al21": [9.55, 8.62, 3.44], "Al24": [3.34, 7.19, 4.12], "Hf41": [8.86, 5.71, 2.62], "O42": [10.41, 7.18, 2.8], "O44": [10.71, 5.04, 5.28], "O47": [6.86, 5.52, 3.09], "O50": [6.47, 10.7, 1.65], "O51": [8.39, 5.97, 0.81], "O59": [10.23, 1.82, 1.86], "O61": [2.56, 4.45, 3.06], "O64": [2.82, 6.76, 7.02], "O67": [8.17, 7.58, 3.56], "O83": [5.59, 8.48, 3.45], "O92": [10.75, 4.7, 2.29], "O107": [1.93, 6.3, 4.59], "Ti112": [1.3, 6.0, 2.78]}}, {"charge": "0", "unpaired_electrons": 0, "lowest_of_the_charges_tried_at_fermi_levels": "above 0.69 eV and below 3.92 eV", "formation_energy_in_r2scan_ev": 1.32, "bonds_of_the_added_Ti": "O at 1.82, O at 1.92, O at 1.98, O at 1.99, O at 2.02, O at 2.10 Å", "other_minima": [{"uncorrected_energy_over_this_in_hse06_ev": 0.17, "unpaired_electrons": 0}], "unpaired_electrons_tried_in_either_method": [0], "starts": {"HSE06": 2, "r²SCAN": 11}, "largest_force_ev_per_angstrom": 0.023, "relaxed_positions_of_atoms_that_moved_over_0.15_angstrom": {"Al21": [9.58, 8.57, 3.43], "Al24": [3.3, 7.22, 4.15], "Hf41": [8.86, 5.71, 2.6], "O42": [10.39, 7.13, 2.79], "O44": [10.72, 5.03, 5.27], "O47": [6.83, 5.53, 3.09], "O50": [6.46, 10.71, 1.64], "O51": [8.34, 5.97, 0.8], "O53": [2.66, 7.5, 2.56], "O61": [2.38, 4.42, 3.16], "O64": [2.83, 6.78, 7.05], "O67": [8.15, 7.59, 3.57], "O83": [5.61, 8.5, 3.45], "O92": [10.67, 4.68, 2.23], "O107": [1.82, 6.52, 4.66], "Ti112": [1.35, 5.88, 2.84]}}, {"charge": "−1", "unpaired_electrons": 1, "carriers": "on or beside the defect", "lowest_of_the_charges_tried_at_fermi_levels": "above 3.92 eV and below 5.44 eV", "formation_energy_in_r2scan_ev": 4.58, "correction_included_in_hse06_ev": 0.26, "bonds_of_the_added_Ti": "O at 1.85, O at 1.96, O at 1.98, O at 2.13, O at 2.15, O at 2.41 Å", "atoms_with_most_spin": [{"atom": "Ti112", "spin": 0.86}], "unpaired_electrons_tried_in_either_method": [1], "starts": {"HSE06": 1, "r²SCAN": 11}, "largest_force_ev_per_angstrom": 0.023, "relaxed_positions_of_atoms_that_moved_over_0.15_angstrom": {"Al3": [4.77, 9.71, 4.43], "Al7": [0.29, 10.45, 1.74], "Al21": [9.63, 8.45, 3.36], "Al22": [3.42, 9.5, 9.61], "Al24": [3.31, 7.36, 3.95], "Al25": [6.41, 0.53, 5.01], "Hf34": [1.3, 2.67, 2.27], "Hf35": [6.56, 6.97, 4.46], "Hf41": [8.85, 5.59, 2.5], "O42": [10.4, 6.97, 2.73], "O47": [6.84, 5.47, 3.07], "O50": [6.42, 10.72, 1.66], "O51": [8.24, 5.89, 0.73], "O53": [3.24, 8.07, 2.35], "O54": [6.01, 7.54, 6.42], "O59": [10.09, 1.23, 1.93], "O60": [4.62, 6.18, 3.89], "O61": [2.26, 4.02, 3.33], "O62": [3.62, 8.63, 5.15], "O64": [2.84, 6.79, 7.07], "O65": [4.83, 3.43, 2.75], "O67": [8.19, 7.48, 3.5], "O68": [5.74, 10.37, 5.72], "O74": [4.15, 7.76, 0.1], "O83": [5.76, 8.6, 3.51], "O88": [1.91, 6.03, 1.06], "O92": [10.54, 4.3, 2.09], "O95": [4.09, 10.42, 2.99], "O98": [0.47, 1.97, 4.05], "O107": [1.92, 6.64, 4.64], "Ti112": [1.11, 5.47, 3.26]}}, {"charge": "−2", "unpaired_electrons": 2, "carriers": "on or beside the defect", "lowest_of_the_charges_tried_at_fermi_levels": "above 5.44 eV", "formation_energy_in_r2scan_ev": 9.11, "correction_included_in_hse06_ev": 0.75, "bonds_of_the_added_Ti": "O at 2.00, O at 2.07, O at 2.15, O at 2.19, O at 2.23, O at 2.42 Å", "atoms_with_most_spin": [{"atom": "Ti112", "spin": 1.5}, {"atom": "Hf41", "spin": 0.11, "from_the_added_atom_angstrom": 2.8, "bonds": "O at 1.91, O at 1.99, O at 2.04, O at 2.10, O at 2.13 Å"}], "unpaired_electrons_tried_in_either_method": [0, 2], "starts": {"HSE06": 1, "r²SCAN": 13}, "largest_force_ev_per_angstrom": 0.029, "relaxed_positions_of_atoms_that_moved_over_0.15_angstrom": {"Al7": [0.25, 10.41, 1.82], "Al24": [3.22, 7.32, 3.94], "Hf34": [1.46, 2.9, 2.39], "Hf39": [4.95, 9.09, 1.53], "O46": [4.95, 5.08, 0.93], "O50": [6.38, 10.74, 1.6], "O53": [3.16, 8.05, 2.33], "O59": [10.0, 0.98, 1.97], "O60": [4.57, 6.18, 3.95], "O64": [2.85, 6.78, 7.05], "O67": [7.87, 8.38, 4.51], "O74": [4.11, 7.76, 0.1], "O78": [1.98, 8.43, 9.92], "O83": [5.6, 8.55, 3.41], "O86": [9.17, 9.77, 2.28], "O92": [10.47, 4.17, 1.95], "O95": [4.07, 10.47, 2.95], "O107": [1.79, 6.71, 4.65], "Ti112": [0.84, 5.56, 3.21]}}]}